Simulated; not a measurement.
{"material": "amorphous SiO₂/largely crystalline HfO₂ with an oxide layer of 50% Be and 50% Mg, at 10.9×10¹⁴ cations/cm²", "family": "thinner and thicker dipole layers between amorphous silica and largely crystalline hafnia", "design": {"dopant": "Be", "codopant": "Mg", "share": 50, "cations": 12}, "added_cations_1e14_per_cm2": {"Be": 5.44, "Mg": 5.44}, "method": "Learned potentials made this structure. NEP89 quenched the two films, and PET-MAD relaxed them, and then, with every mass set to 25 u, melted the middle of the stack at 5000 K, held it at 3200 K for 4.5 ps, cooled it to 1400 K in 9 ps and then to 100 K, and relaxed it. r²SCAN at 500 eV (PAW, Γ point, dipole correction) then relaxed it for up to 12 steps, towards 0.12 eV/Å. Atoms tagged 0 stayed where the potentials put them, and those tagged 2 moved as one body. The undoped stacks' and crystalline oxides' values were calculated beforehand in the DFT code, with the same PAW files. A threshold shift is the vacuum step of a blank, which is the same stack with a layer of HfO₂, less this stack's. The blank's layer has as many cations as this one. What HSE06 adds to the blank is taken from a blank with eight. No cell was tested for whether bonds still join the silica to the hafnia.", "check_against_measurements": "At this dose the method failed its check. With La, Al and Y, mean shifts from the blank were 0.37 V off, where predicting no shift gives 0.29, though the three came out in the measured order. From the stack with no layer, which wasn't the check's zero, they were 0.20 V off. The measured values were interpolated or scaled from other doses, and the other elements and quantities are unchecked at this one. No measured shift was compared for Be. Measured with Mg alone, in other stacks: −0.2 V (Ritzenthaler et al., ICICDT 2015) and −0.5 V (Sato et al., VLSI Symposium 2008), both at unknown doses.", "limits": "There is no silicon channel, gate metal or fixed charge, and the layer was put at the interface by hand. The potentials have no explicit long-range electrostatics. PET-MAD's energies favour large dipoles more than r²SCAN's do, so it probably exaggerates differences between layers. The slab's free faces can set its gap. The melt's height is fixed by an assumed volume for each oxide, which the added thickness mostly repeats.", "note": "This is one small glass. Its step scatters from glass to glass by 0.6 to 1.2 V, depending on the layer, so only the mean of many is a prediction. A state's shares are as the DFT code divides it among the atoms, and another division would give other shares.", "zero_of_the_shifts": "The blank only adds HfO₂ to HfO₂, which should shift nothing, yet its vacuum step lies 0.41 ± 0.05 V from that of the stack with no layer, for an unknown cause. So the zero of these shifts is unsure by about that much, and those from the blank were mostly more negative than the measured ones. This layer's mean shift is negative from the blank and positive from the stack with no layer, so the calculation doesn't show which way it moves a threshold.", "threshold_shift_of_all_cells_V": {"mean": -0.399, "standard_error": 0.084, "cells": 128, "mean_from_the_stack_with_no_layer": 0.011}, "r2SCAN": {"vacuum_step_hafnia_less_silica_eV": -1.638, "slab_gap_eV": 4.241, "highest_filled_state_shares": {"O": 0.94, "Si": 0.04, "Hf": 0.0, "Mg": 0.01, "Be": 0.0}, "lowest_empty_state_shares": {"O": 0.39, "Si": 0.0, "Hf": 0.61, "Mg": 0.0, "Be": 0.0}, "threshold_shift_V": -0.293, "largest_force_left_eV_per_angstrom": 0.039, "dopants": {"Be": {"effective_coordination_number": 3.46, "oxygen_bond_angstrom": 1.61, "share_of_its_oxygens_on_Si": 0.4, "share_of_its_oxygens_on_Hf": 0.7}, "Mg": {"effective_coordination_number": 3.98, "oxygen_bond_angstrom": 1.982, "share_of_its_oxygens_on_Si": 0.52, "share_of_its_oxygens_on_Hf": 0.62}}, "Si_O_Si_bridges": 41, "oxygens_on_one_Si": 14, "O_O_bonds": 0}, "structure_from_the_learned_potentials": {"cell_angstrom": [10.5, 10.5, 28.0], "elements": "O O O Si O Si O Si O O O Si Si O Si O Si O O Si O O O Si Si O O O Si Si O Si O Si O Si O Si O Si O O Si O Si O O O O Si O O O O O O O O O O Si O Si O Si O O O O O Si O O O O O Hf O Hf Hf Hf Hf O O O O Hf O O Hf O O Hf O O Hf O O Hf O O O Hf O O O O Hf O Hf Hf O O O Hf O Hf O Hf O Hf O O Hf O O O O O O O O O O Hf Hf O Hf O Hf O O Hf O Mg O Mg O O Be O Be O Be O Be O O Mg O Mg O O O Be Be Mg Mg", "tags": "000101100101110000010110110111000110101010011011010010101100001101010001111121112211212122222212221121112121221222111212111222212112112122122112111111111111111111111111", "positions_angstrom": [[5.747, 2.725, 7.412], [1.735, 3.892, 5.443], [0.318, 4.396, 7.59], [6.302, 3.052, 8.912], [6.294, 5.914, 7.272], [5.562, 5.414, 10.514], [1.633, 4.074, 10.001], [0.259, 4.372, 5.962], [9.318, 0.576, 5.182], [8.748, 5.932, 12.374], [5.131, 6.697, 5.176], [7.179, 6.339, 12.583], [0.653, 4.993, 9.057], [1.146, 2.472, 12.016], [8.843, 1.992, 5.842], [10.344, 5.91, 5.559], [7.461, 5.685, 8.374], [9.013, 8.357, 5.821], [1.593, 8.544, 7.546], [6.361, 9.071, 11.172], [6.5, 4.325, 5.221], [5.488, 8.936, 9.79], [5.634, 0.446, 14.542], [5.953, 2.95, 5.823], [1.414, 8.039, 9.073], [5.139, 9.335, 12.3], [3.918, 0.04, 8.408], [9.742, 5.106, 9.93], [9.566, 4.86, 11.51], [4.22, 8.956, 8.765], [9.634, 3.344, 5.352], [9.035, 6.769, 6.023], [1.346, 0.962, 8.214], [1.762, 3.975, 11.63], [6.283, 5.153, 11.976], [6.416, 5.857, 5.642], [0.322, 8.602, 10.032], [2.049, 9.017, 6.063], [6.795, 1.736, 9.639], [10.226, 0.905, 8.245], [6.803, 6.252, 9.726], [4.352, 7.884, 7.515], [3.193, 3.701, 6.171], [1.362, 6.425, 8.945], [9.87, 10.32, 14.126], [0.735, 9.336, 5.206], [2.922, 8.497, 9.711], [4.337, 6.364, 10.733], [9.304, 1.963, 7.411], [4.889, 9.657, 13.934], [8.743, 6.346, 7.596], [9.842, 10.011, 7.518], [0.548, 5.016, 12.203], [4.4, 3.028, 5.258], [7.608, 10.082, 10.956], [3.531, 5.275, 6.652], [5.254, 3.98, 9.782], [3.019, 4.412, 12.464], [7.236, 1.981, 5.507], [2.794, 10.474, 6.17], [9.833, 9.723, 5.918], [7.792, 6.409, 5.068], [10.256, 2.54, 12.885], [5.352, 8.429, 14.922], [3.943, 6.858, 6.278], [9.52, 0.808, 9.738], [7.516, 4.09, 8.691], [10.197, 7.159, 14.633], [2.828, 7.73, 5.465], [3.059, 2.506, 7.293], [2.815, 0.906, 7.523], [3.252, 9.835, 13.909], [3.787, 7.639, 17.885], [7.034, 7.763, 11.824], [0.366, 3.012, 17.141], [1.759, 5.709, 17.971], [0.492, 5.651, 22.502], [4.189, 5.248, 18.697], [9.033, 4.026, 17.382], [0.633, 1.82, 18.815], [2.244, 8.316, 21.397], [7.491, 5.652, 22.502], [3.32, 3.945, 16.867], [6.929, 6.511, 14.16], [7.493, 6.904, 20.918], [5.968, 2.727, 19.189], [9.242, 8.315, 21.4], [8.066, 2.293, 17.029], [7.49, 4.18, 21.114], [5.739, 3.064, 21.404], [0.491, 9.43, 21.114], [9.24, 4.504, 22.929], [7.493, 0.4, 22.508], [7.49, 1.653, 20.926], [7.006, 10.291, 17.598], [0.492, 0.399, 22.508], [5.746, 9.752, 22.929], [2.242, 4.502, 22.931], [3.287, 6.109, 16.345], [0.276, 8.409, 17.307], [7.494, 9.433, 21.11], [5.853, 7.682, 19.131], [7.646, 6.65, 18.841], [9.523, 1.15, 13.257], [5.737, 1.696, 22.88], [5.383, 6.452, 16.439], [2.24, 6.944, 22.869], [0.482, 6.964, 18.798], [5.742, 6.947, 22.872], [3.99, 5.652, 22.5], [5.414, 3.894, 17.687], [3.988, 4.178, 21.112], [9.24, 9.751, 22.932], [9.243, 1.694, 22.88], [1.252, 8.147, 14.112], [9.088, 8.131, 19.236], [5.525, 8.471, 17.104], [2.239, 1.692, 22.882], [9.009, 9.383, 17.422], [5.739, 4.506, 22.926], [1.727, 3.299, 15.706], [2.347, 7.909, 15.804], [2.099, 3.182, 19.257], [2.24, 3.061, 21.406], [0.491, 6.903, 20.916], [3.992, 6.904, 20.916], [2.244, 9.75, 22.927], [5.595, 2.444, 16.39], [9.244, 6.945, 22.874], [9.424, 0.373, 18.652], [2.69, 1.705, 15.036], [0.491, 1.652, 20.924], [1.94, 8.329, 19.32], [1.675, 0.48, 17.881], [9.24, 3.064, 21.405], [2.343, 9.145, 17.515], [3.989, 1.653, 20.924], [5.744, 8.316, 21.397], [7.145, 4.917, 17.895], [3.994, 0.399, 22.507], [3.996, 9.432, 21.113], [9.203, 2.843, 19.282], [7.618, 1.452, 18.8], [0.492, 4.179, 21.114], [3.549, 7.86, 11.493], [9.448, 5.616, 18.669], [9.633, 9.65, 11.034], [9.145, 3.356, 11.99], [0.892, 10.252, 14.771], [7.922, 0.862, 10.027], [4.148, 5.992, 14.431], [2.706, 4.466, 18.472], [9.102, 4.974, 15.717], [2.279, 0.384, 14.447], [7.713, 7.75, 17.029], [3.156, 5.726, 13.285], [2.383, 7.135, 12.862], [0.175, 3.222, 14.288], [10.478, 5.256, 14.301], [10.096, 9.21, 12.961], [8.41, 6.745, 15.4], [4.164, 9.986, 16.969], [8.837, 10.181, 15.396], [1.794, 5.189, 15.104], [4.33, 6.758, 19.196], [5.474, 6.721, 14.832], [4.311, 1.161, 15.935], [7.052, 1.106, 15.795]]}, "structure_after_r2SCAN": {"cell_angstrom": [10.5, 10.5, 28.0], "elements": "O O O Si O Si O Si O O O Si Si O Si O Si O O Si O O O Si Si O O O Si Si O Si O Si O Si O Si O Si O O Si O Si O O O O Si O O O O O O O O O O Si O Si O Si O O O O O Si O O O O O Hf O Hf Hf Hf Hf O O O O Hf O O Hf O O Hf O O Hf O O Hf O O O Hf O O O O Hf O Hf Hf O O O Hf O Hf O Hf O Hf O O Hf O O O O O O O O O O Hf Hf O Hf O Hf O O Hf O Mg O Mg O O Be O Be O Be O Be O O Mg O Mg O O O Be Be Mg Mg", "tags": "000101100101110000010110110111000110101010011011010010101100001101010001111121112211212122222212221121112121221222111212111222212112112122122112111111111111111111111111", "positions_angstrom": [[5.747, 2.725, 7.412], [1.735, 3.892, 5.443], [0.318, 4.396, 7.59], [6.308, 3.049, 8.908], [6.294, 5.914, 7.272], [5.575, 5.41, 10.494], [1.678, 4.085, 9.948], [0.259, 4.372, 5.962], [9.318, 0.576, 5.182], [8.796, 6.016, 12.298], [5.131, 6.697, 5.176], [7.217, 6.388, 12.509], [0.701, 5.016, 9.022], [1.154, 2.521, 11.948], [8.843, 1.992, 5.842], [10.344, 5.91, 5.559], [7.461, 5.685, 8.374], [9.013, 8.357, 5.821], [1.593, 8.544, 7.546], [6.387, 9.106, 11.094], [6.5, 4.325, 5.221], [5.534, 8.944, 9.715], [5.702, 0.578, 14.38], [5.953, 2.95, 5.823], [1.449, 8.033, 9.068], [5.172, 9.395, 12.206], [3.918, 0.04, 8.408], [9.775, 5.183, 9.847], [9.599, 4.946, 11.416], [4.228, 8.961, 8.746], [9.634, 3.344, 5.352], [9.035, 6.769, 6.023], [1.346, 0.962, 8.214], [1.805, 4.016, 11.577], [6.316, 5.184, 11.951], [6.416, 5.857, 5.642], [0.332, 8.572, 10.01], [2.049, 9.017, 6.063], [6.81, 1.732, 9.618], [10.226, 0.905, 8.245], [6.824, 6.252, 9.723], [4.352, 7.884, 7.515], [3.193, 3.701, 6.171], [1.44, 6.426, 8.904], [9.912, 10.476, 14.01], [0.735, 9.336, 5.206], [2.945, 8.507, 9.706], [4.349, 6.36, 10.64], [9.304, 1.963, 7.411], [4.937, 9.78, 13.818], [8.743, 6.346, 7.596], [9.842, 10.011, 7.518], [0.588, 5.089, 12.091], [4.4, 3.028, 5.258], [7.64, 10.101, 10.9], [3.531, 5.275, 6.652], [5.268, 3.963, 9.792], [3.022, 4.454, 12.465], [7.236, 1.981, 5.507], [2.794, 10.474, 6.17], [9.833, 9.723, 5.918], [7.792, 6.409, 5.068], [10.261, 2.653, 12.795], [5.423, 8.562, 14.807], [3.943, 6.858, 6.278], [9.538, 0.828, 9.735], [7.516, 4.09, 8.691], [10.276, 7.331, 14.523], [2.828, 7.73, 5.465], [3.059, 2.506, 7.293], [2.815, 0.906, 7.523], [3.303, 9.967, 13.792], [3.897, 7.848, 17.708], [7.054, 7.801, 11.746], [0.484, 3.216, 16.939], [1.834, 5.89, 17.758], [0.606, 5.85, 22.294], [4.252, 5.447, 18.493], [9.146, 4.21, 17.188], [0.731, 2.024, 18.608], [2.357, 8.514, 21.189], [7.605, 5.85, 22.294], [3.397, 4.131, 16.666], [6.99, 6.61, 14.077], [7.607, 7.102, 20.71], [6.066, 2.95, 18.971], [9.356, 8.513, 21.192], [8.171, 2.479, 16.818], [7.604, 4.378, 20.906], [5.853, 3.263, 21.196], [0.605, 9.629, 20.906], [9.354, 4.702, 22.721], [7.607, 0.598, 22.3], [7.604, 1.852, 20.718], [7.082, 10.472, 17.461], [0.606, 0.597, 22.3], [5.86, 9.951, 22.721], [2.356, 4.7, 22.724], [3.39, 6.311, 16.213], [0.376, 8.626, 17.127], [7.608, 9.631, 20.903], [5.953, 7.859, 18.954], [7.754, 6.828, 18.647], [9.48, 1.303, 13.193], [5.85, 1.894, 22.672], [5.486, 6.571, 16.323], [2.354, 7.142, 22.662], [0.588, 7.168, 18.594], [5.855, 7.145, 22.664], [4.104, 5.85, 22.292], [5.512, 4.127, 17.456], [4.102, 4.377, 20.904], [9.354, 9.949, 22.724], [9.357, 1.892, 22.672], [1.308, 8.33, 13.985], [9.197, 8.323, 19.049], [5.636, 8.684, 16.949], [2.353, 1.89, 22.675], [9.105, 9.574, 17.281], [5.853, 4.704, 22.718], [1.83, 3.476, 15.484], [2.422, 8.081, 15.657], [2.202, 3.38, 19.058], [2.353, 3.26, 21.199], [0.605, 7.102, 20.709], [4.106, 7.103, 20.708], [2.358, 9.948, 22.719], [5.695, 2.659, 16.183], [9.358, 7.143, 22.666], [9.521, 0.591, 18.459], [2.778, 1.879, 14.846], [0.605, 1.85, 20.717], [2.052, 8.527, 19.121], [1.78, 0.693, 17.678], [9.354, 3.262, 21.198], [2.45, 9.355, 17.33], [4.102, 1.851, 20.717], [5.858, 8.514, 21.19], [7.266, 5.088, 17.735], [4.108, 0.597, 22.299], [4.11, 9.63, 20.905], [9.305, 3.052, 19.076], [7.699, 1.665, 18.592], [0.606, 4.377, 20.907], [3.599, 7.825, 11.472], [9.56, 5.828, 18.442], [9.639, 9.649, 10.952], [9.159, 3.452, 11.883], [0.947, 10.468, 14.614], [7.952, 0.884, 10.012], [4.22, 6.164, 14.304], [2.795, 4.64, 18.256], [9.18, 5.161, 15.532], [2.343, 0.558, 14.272], [7.799, 7.941, 16.864], [3.012, 5.75, 13.405], [2.348, 7.213, 12.788], [0.205, 3.375, 14.17], [10.538, 5.436, 14.124], [10.138, 9.365, 12.854], [8.49, 6.936, 15.257], [4.272, 10.185, 16.778], [8.892, 10.313, 15.275], [1.925, 5.366, 14.81], [4.435, 6.951, 19.011], [5.55, 6.842, 14.728], [4.408, 1.363, 15.745], [7.149, 1.315, 15.567]]}, "run_times": ["melt and quench of 2 cells with the learned potential PET-MAD, 64 runs (168 atoms): 2,767 to 6,503 s each on 4 vCPUs (AMD EPYC, Intel Xeon).", "r²SCAN relaxation, 128 runs (168 atoms): 121 to 727 s each on 16 vCPUs (AMD EPYC, Intel Xeon).", "HSE06 single point, 4 runs (168 atoms): 395 to 955 s each on 16 vCPUs (AMD EPYC, Intel Xeon)."]}